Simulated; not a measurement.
{"formula": "Fe4N", "space_group": "Pm-3m", "property": "magnetic moments under pressure", "method": {"name": "r²SCAN, from cells of slightly less and more volume with the shape and atoms relaxed, at 0 K", "program": "dft", "known_error": "In our tests of r²SCAN on three strongly magnetic metals, the net moment's fall with pressure was within 12% of the measured one in two of them, but three times too small in YFe₂, and in 29 crystals whose d ln m/d ln V was 1 or more, another meta-GGA found no magnetic order in half, and typically differed by a factor of two in the rest."}, "notes": ["The remaining notes are on the crystal's structure and ground state.", "r²SCAN can give a metal moments that are too large, or that the real one lacks, and can choose the wrong order."], "values": {"log_moment_slope_with_log_volume": 0.54, "hydrostatic_bulk_modulus_GPa": 197}, "measured": ["The measured bulk modulus is 155 GPa, at room temperature (quoted by Greßmann, thesis, 2007).", "Crystals usually soften as they warm, so a modulus that is measured at room temperature tends to lie below the true one at 0 K.", "Measured: bulk modulus 144.4 GPa (cubic, powder, 300 K, synchrotron XRD in diamond anvil cell)."], "structure": {"cell": {"a": 3.791}, "sites": [["Fe", "1a", 0, 0, 0], ["Fe", "3c", 0, 0.5, 0.5], ["N", "1b", 0.5, 0.5, 0.5]], "relaxed_in": "r²SCAN", "starting_structure": "a calculated one from the Materials Project"}, "ground_state": {"method": "r²SCAN", "program": "dft", "energy_above_hull_meV_per_atom": 20, "magnetic_order": "ferromagnetic"}, "notes_on_the_results": {"notes": ["With 2% less and more volume (steps of 0.02 in ln V), and the shape and atoms relaxed, in the same magnetic order, the pressure changes by +4.02 and −3.88 GPa, which is a bulk modulus of 197 GPa.", "The integral of the spin density's size, which is 2.36 μB per atom, changes by −1.20% when squeezed and by +0.96% when stretched, so d ln m/d ln V is 0.54. The net moment changes by −0.115 and +0.073 μB per formula unit."]}, "run_times": {"this_property": ["r²SCAN relaxation in a fixed cell, 3 runs (5 atoms, 1,458 k-points, spin-polarised, 1 step): 11 to 35 s each on 4 vCPUs, summing to 57 s."]}}